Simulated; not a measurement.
{"formula": "Y8Co5", "space_group": "P2_1/c", "property": "a calculation that gave no result", "of": {"calculation": "magnetocrystalline anisotropy", "settings": {"functional": "r2SCAN", "self-consistent": false}}, "method": {"name": "magnetocrystalline anisotropy, for the crystal as relaxed in r²SCAN", "program": "dft"}, "notes": ["The remaining notes are on the crystal's structure and ground state.", "r²SCAN puts the magnetic metals Cr, Fe and Co too low in energy beside many of their compounds, so one that has been made can seem unstable, most of all where that element is among its competing phases.", "r²SCAN can give a metal moments that are too large, or that the real one lacks, and can choose the wrong order."], "structure": {"cell": {"a": 7.119, "b": 7.251, "c": 24.562, "beta": 101.61}, "sites": [["Y", "4e", -0.0025, 0.1807, 0.1656], ["Y", "4e", 0.134, 0.0157, 0.5651], ["Y", "4e", 0.1798, 0.6899, 0.197], ["Y", "4e", 0.2246, 0.1573, 0.9431], ["Y", "4e", 0.3269, 0.1807, 0.8002], ["Y", "4e", 0.307, 0.5438, 0.5828], ["Y", "4e", 0.3571, 0.686, 0.9626], ["Y", "4e", 0.478, 0.6754, 0.8249], ["Co", "4e", 0.0173, 0.6432, 0.4834], ["Co", "4e", 0.1273, 0.5216, 0.7734], ["Co", "4e", 0.1724, 0.0517, 0.364], ["Co", "4e", 0.3435, 0.0265, 0.2188], ["Co", "4e", 0.4839, 0.1079, 0.4051]], "relaxed_in": "r²SCAN", "starting_structure": "a measured one from the Crystallography Open Database"}, "ground_state": {"method": "r²SCAN", "program": "dft", "energy_above_hull_meV_per_atom": 42, "magnetic_order": "antiferromagnetic"}, "notes_on_the_results": {"notes": ["The anisotropy is not settled, since the spins' response to spin–orbit coupling comes out unstable. An unstable response may be the method's fault, or the calculated collinear order may be no minimum."]}, "run_times": {"this_calculation": ["r²SCAN single point with force-theorem magnetic anisotropy, stopped by an error, 2 runs (52 atoms, 36 k-points, spin-polarised): 32 to 35 min each on 16 vCPUs (AMD EPYC).", "r²SCAN single point with force-theorem magnetic anisotropy, stopped by an error (52 atoms, 36 k-points, spin-polarised): 82 min on 32 vCPUs (Intel Xeon).", "Together these used 62 vCPU-hours."]}}